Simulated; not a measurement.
{"formula": "CaCu2S2", "space_group": "P-3m1", "property": "elastic stiffness", "method": {"name": "r²SCAN, from the stresses under strains of about 1% with the atoms relaxed, at 0 K", "program": "dft", "known_error": "In our tests of r²SCAN on semiconductors and insulators without moments, the bulk modulus was typically 6% from the measured one (167 crystals), and the shear modulus 4%, mostly too high (57)."}, "notes": ["The constants are the independent ones, in Voigt's notation, with x along a and y in the plane of a and b.", "The first three moduli are a polycrystal's, as Hill's means of Reuss's and Voigt's bounds, and they give the sound speeds and the Debye temperature. The hydrostatic bulk modulus is a single crystal's, in the limit of zero pressure. The minimum conductivity is Cahill's estimate of what vibrations alone would carry in the same solid fully disordered, at high temperature, and isn't the crystal's.", "An elastically stable crystal can still have unstable vibrations.", "The remaining notes are on the crystal's structure and ground state.", "r²SCAN puts Cu's and Ag's filled d levels too high, so such a compound's gap is typically 0.6 to 1.1 eV too narrow, and can close."], "caution": "The crystal's structure or ground state is in some doubt; see the notes after the results.", "values": {"bulk_modulus_GPa": 83.4, "shear_modulus_GPa": 37.8, "young_modulus_GPa": 98.5, "poisson_ratio": 0.3, "elastically_stable": true, "elastic_constants_GPa": {"C11": 150, "C12": 52.0, "C13": 48.8, "C33": 152, "C44": 26.1, "C14": 7.5}, "density_g_per_cm3": 4.49, "hydrostatic_bulk_modulus_GPa": 83.4, "bulk_modulus_bounds_GPa": [83.4, 83.4], "shear_modulus_bounds_GPa": [35.2, 40.4], "universal_anisotropy_index": 0.74, "bulk_over_shear_modulus": 2.21, "young_moduli_along_x_y_z_GPa": [121, 121, 128], "linear_compressibilities_along_x_y_z_per_TPa": [3.98, 3.98, 4.02], "longitudinal_sound_speed_km_per_s": 5.46, "transverse_sound_speed_km_per_s": 2.9, "mean_sound_speed_km_per_s": 3.24, "debye_temperature_K": 374, "minimum_lattice_thermal_conductivity_W_per_m_K": 0.94}, "structure": {"cell": {"a": 3.894, "c": 6.506}, "sites": [["Ca", "1a", 0, 0, 0], ["Cu", "2d", "1/3", "2/3", 0.3744], ["S", "2d", "1/3", "2/3", 0.7412]], "relaxed_in": "r²SCAN", "starting_structure": "a measured one from the Crystallography Open Database"}, "ground_state": {"method": "r²SCAN", "program": "dft", "energy_above_hull_meV_per_atom": 17, "magnetic_order": "none"}, "notes_on_the_results": {"notes": ["The remaining notes are on the crystal's structure and ground state.", "Only estimates put some other structures of this formula higher, so one may still be lower. They rest partly on a stored DFT result in the DFT code's r²SCAN+rVV10, shifted by a fit to the scale of the DFT code's r²SCAN, and partly on a structure that a learned potential relaxed, and DFT didn't."]}, "run_times": {"this_property": ["r²SCAN relaxation in a fixed cell for the elastic constants, 5 runs (5 atoms, 243 k-points): from 8 s (3 steps) to 15 s (4 steps) on 4 vCPUs (AMD EPYC), summing to 65 s."]}}